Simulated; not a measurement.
{"formula": "TiAu", "space_group": "P4/mmm", "property": "surface energy and work function", "of": {"face": "(0 0 1)", "terminations": ["Au, with Ti at 1.97 Å beneath it as cut", "Ti, with Au at 1.97 Å beneath it as cut"]}, "method": {"name": "r²SCAN on a slab", "program": "dft", "known_error": "In our r²SCAN tests on four faces of Fe and Ni, work functions were 0.25 to 1.0 eV too low, and Fe's mean surface energy matched measurement; other magnets' are untested."}, "notes": ["The slab was started in the crystal's magnetic order, and no other was tried at the face.", "The surface stress is rough: in our test on one face of a metal, it went from 0.8 to 1.9 N/m with the mesh and the thickness.", "The moments are sizes, for each element's outermost atoms, however deep those lie. Each is within a sphere whose radius is about 0.4 of its atom's shortest bond, so a change in that bond at the face changes the value by that alone.", "The cut breaks 46.6 Ti–Au (2.86 Å) bonds per nm², for the two new faces together.", "The slab's two sides differ, so its energy and stress are their means, and any pair of numbers is in the order of the terminations.", "The slab is bare and stoichiometric. A learned potential (PET-OMat) chose its cut and starting positions, from which r²SCAN relaxed it, with its middle held. A reconstruction may have been missed, and no other thickness was tried.", "The values leave out spin–orbit coupling.", "The remaining notes are on the crystal's structure and ground state.", "r²SCAN can give a metal moments that are too large, or that the real one lacks, and can choose the wrong order."], "caution": "The crystal's structure or ground state is in some doubt; see the notes after the results.", "values": {"mean_surface_energy_J_per_m2": 1.83, "work_function_eV": [4.27, 3.74], "mean_tensile_surface_stress_averaged_over_directions_N_per_m": 0.2, "outer_atoms_move_out_from_slab_middle_A": [{"Au": -0.13}, {"Ti": -0.05}], "moment_within_spheres_of_topmost_atoms_μB": [{"Ti": 0.88}, {"Ti": 1.3}], "their_moment_within_spheres_in_the_crystal_μB": [{"Ti": 0.8}, {"Ti": 0.8}]}, "structure": {"cell": {"a": 2.93, "c": 3.938}, "sites": [["Ti", "1a", 0, 0, 0], ["Au", "1d", 0.5, 0.5, 0.5]], "relaxed_in": "r²SCAN", "starting_structure": "a calculated one from the Materials Project", "slab": {"atoms": 8, "thickness_A": 15.8, "surface_cell": {"a": 2.93, "b": 2.93, "gamma": 90.0}}}, "ground_state": {"method": "r²SCAN", "program": "dft", "energy_above_hull_meV_per_atom": 47, "magnetic_order": "antiferromagnetic"}, "notes_on_the_results": {"notes": ["Another cut of this face gives 1.87 J/m².", "The remaining notes are on the crystal's structure and ground state.", "The crystal's relaxation began in space group Pm-3m with 2 atoms in the primitive cell, and didn't keep that symmetry.", "The crystal lies 47 meV per atom above another structure of this formula, one from the Materials Project in space group Pmma.", "Against the structure on which the magnetic orders were first compared, the lowest one's relaxation strains the crystal by up to 19.0%."]}, "run_times": {"this_property": ["The learned potential PET-OMat, first guess at the structure, which DFT may not use (4 atoms): 7 s on 4 vCPUs (Intel Xeon).", "The learned potential PET-OMat, screening and relaxations of candidate slabs, 3 runs (at most 96 atoms): from 20 s (1 face) to 91 s (12 faces) on 16 vCPUs (AMD EPYC), summing to 2.5 min.", "r²SCAN relaxation in a fixed cell, 5 runs (spin-polarised, cell with vacuum): from 16 s (8 atoms, 169 k-points, 4 steps) to 51 s (20 atoms, 52 k-points, 4 steps) on 16 vCPUs (AMD EPYC), summing to 3.3 min.", "r²SCAN single point, 5 runs (spin-polarised): from 22 s (8 atoms, 1,710 k-points) to 65 s (20 atoms, 114 k-points, cell with vacuum) on 16 vCPUs (AMD EPYC), summing to 4.1 min.", "r²SCAN single point, 4 runs (spin-polarised): from 12 s (4 atoms, 3,249 k-points) to 35 s (4 atoms, 3,192 k-points) on 4 vCPUs (AMD EPYC), summing to 90 s.", "Together these used 2.7 vCPU-hours.", "These runs were for 5 cuts of its faces together."]}}